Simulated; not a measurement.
{"step": "CH4* → CH3* + H*", "covered_by": "CH*, 8 in the cell, or 7.8 a nm²", "face": "Ir(111)", "about": "Part of a network of reactions for the thermal atomic layer deposition of Ir on itself. The slab was cut from the crystal at rev-vdW-DF2's lattice (a = 3.859 Å), and is 11.1 Å thick, with its lowest 67% of atoms held. In rev-vdW-DF2's tests of this slab with Cl, CO and an adatom, a finer k-mesh than the energies' moved an energy of adsorption by up to 0.02 eV (1.0%), a wider cell (where the site was the same) by 0.05 eV (2.3%), and more held layers by 0.06 eV (2.9%), where the percentages are of those energies' mean size.", "method": "Plane-wave PAW DFT in our DFT code. rev-vdW-DF2 made the structures and vibrations, from starts that learned potentials proposed, and r²SCAN+rVV10, optB88-vdW and RPBE are single points on those structures. optB88-vdW is close kin to rev-vdW-DF2, so their agreement shows little. RPBE has no dispersion, so it binds large fragments too weakly, to the slab and to each other. A star marks what is adsorbed. Energies are electronic, with no zero-point energy unless they say so. PET-MAD ran with D3 dispersion. The slab is Ir96, with its lowest 64 atoms held, in a cell of 1.03 nm² by 30 Å, with a dipole correction. Its k-mesh is 2×2 shifted for structures and 3×3 shifted for energies, which are extrapolated from a Gaussian smearing of 0.2 eV. Each energy had a search for lower electronic states. rev-vdW-DF2's also tested for a magnet, and the other methods have spin only where it found one. In a bond or a structure the slab's atoms are marked (s) and the layer's (l), and z is from the slab's highest atom under the layer alone. Atoms count as bonded within 1.22 times the sum of their covalent radii plus 0.1 Å, and hollows of different stacking aren't told apart. Wavenumbers are with the slab held still, so by the reduced mass the stretch of a bond to one of its atoms is too low, by up to about half where that atom is much the lighter. The layer is held still too, so the stretch of a heavy atom's bond to one of its light atoms can be several times too low. The layer's copies are spectators, and whatever the equation names is added to them. Every structure has that same count, which stay whole on the slab but are arranged anew, and its energy is taken against the layer alone, as its own search arranged it, which needn't be the lowest way. What is added can squeeze the spectators into the rest of a small cell, which can cost more than on a wide face at this coverage. Only a metal atom that is added, bare or in a complex, may bond to spectators, and not if one of its ligands is their like. Any other bond to one counts as another species, and so as another step. Whether such a layer would form, or last at a process's temperature, isn't tested here. Each reactant and product is at its lowest found, in a cell of its own with the whole layer.", "the_layer_alone_in_rev-vdW-DF2": {"copies_by_their_bonds": {"C to 3 Ir": 8}}, "search": "The learned potential PET-MAD began 18 scans and 40 guesses with the bonds half made, tried tops in 112 further arrangements of the spectators, and refined the lowest. DFT tried 3 of its lowest paths, and a lower one may exist. Moves between sites, of the spectators too, are taken to be faster than the step.", "known_errors": ["Against 15 barriers of small molecules on Ru, Rh, Ir and NiAl, derived from measurements (three are those of functionals that match molecular beams, one of them RPBE), the mean absolute error was 0.41 eV (46% of the mean size) in rev-vdW-DF2, 0.50 (55%) in r²SCAN+rVV10, 0.35 (39%) in optB88-vdW and 0.16 (18%) in RPBE. On average rev-vdW-DF2 put the 7 from the gas 0.56 eV (77%) too low, the 5 splittings on the surface 0.29 eV (31%) too low and the 3 recombinations 0.28 eV (22%) too high. In rev-vdW-DF2, 29 differences between them of over 0.2 eV (0.87 on average) were 58% off, and 86% had the right sign. So rev-vdW-DF2 missed our pass mark (0.2 eV and 25%, with differences under 50% off and 85% right in sign). RPBE met it. Trends between faces are barely tested. No measured case had a halogen, a precursor or a large ligand, or was on Mo or a silicide.", "That check is of clean faces. Among spectators only two values were checked, water's binding among O on Ru and CO's barrier to burning among O on Rh (with 0.44 of a layer, against the measured 0.5), and the mean absolute error was 0.18 eV (20% of the mean size) in rev-vdW-DF2, 0.33 (37%) in r²SCAN+rVV10, 0.18 (21%) in optB88-vdW and 0.27 (30%) in RPBE. These are too few for a pass.", "A lower arrangement may exist. A fragment that is no step's reactant has seldom had such a start.", "Of 161 random states and tops on covered faces, a search twice as long from another seed found one lower by over 0.1 eV for 29 (18%), by 1.12 eV at most, and only a higher one for 25. It found one for 1 of the 2 that had none.", "In 14 random cases with no spin in the narrower cells, VASP's r²SCAN+rVV10 gave the saddles' heights over their two ends within 0.008 eV of this program's on average (1.0% of their mean size), and 0.04 eV at worst."], "outcome": "The top is a saddle that was converged on DFT's forces, with a negative curvature along its mode. DFT relaxations from its two sides gave the structures before and after it. Those could stop at 0.05 eV/Å, so either may be a shelf and no true minimum.", "top_above_the_reactants_eV": {"covered": {"rev-vdW-DF2": 1.06, "r²SCAN+rVV10": 0.97, "optB88-vdW": 1.22, "RPBE": 1.62, "range": "0.65 eV, 53% of their mean size (0.25 eV without RPBE)"}, "clean": {"rev-vdW-DF2": 0.58, "r²SCAN+rVV10": 0.5, "optB88-vdW": 0.69, "RPBE": 0.91}}, "top_above_the_free_molecule_eV": {"covered": {"rev-vdW-DF2": 0.89, "r²SCAN+rVV10": 0.78, "optB88-vdW": 1.0, "RPBE": 1.68, "range": "0.90 eV, 83% of their mean size (0.22 eV without RPBE)", "signs": "agree"}, "clean": {"rev-vdW-DF2": 0.45, "r²SCAN+rVV10": 0.31, "optB88-vdW": 0.51, "RPBE": 1.0}}, "top_above_the_products_eV": {"covered": {"rev-vdW-DF2": 0.78, "r²SCAN+rVV10": 0.83, "optB88-vdW": 0.84, "RPBE": 0.73, "range": "0.11 eV, 14% of their mean size (0.06 eV without RPBE)"}, "clean": {"rev-vdW-DF2": 0.71, "r²SCAN+rVV10": 0.75, "optB88-vdW": 0.77, "RPBE": 0.69}}, "reaction_energy_eV": {"covered": {"rev-vdW-DF2": 0.28, "r²SCAN+rVV10": 0.14, "optB88-vdW": 0.38, "RPBE": 0.89, "range": "0.75 eV, 178% of their mean size (0.24 eV without RPBE)", "signs": "agree"}, "clean": {"rev-vdW-DF2": -0.13, "r²SCAN+rVV10": -0.25, "optB88-vdW": -0.08, "RPBE": 0.22}}, "rise_of_the_top_from_the_clean_face_eV": {"rev-vdW-DF2": 0.45, "r²SCAN+rVV10": 0.46, "optB88-vdW": 0.49, "RPBE": 0.68, "range": "0.23 eV, 44% of their mean size (0.04 eV without RPBE)", "signs": "agree"}, "rates": {"about": "By transition-state theory, at kT/h over the highest in free energy of the top and the two sides, with no tunnelling, diffusion or count of equivalent paths. Where two fragments meet, a constant is per site, and is to be multiplied by both coverages. The adsorbate's atoms vibrate harmonically on a rigid slab, with imaginary modes and those under 50 cm⁻¹ raised to that, which understates the entropy of what is loosely bound. They leave out the layer's own vibrations and the entropy of its arrangements.", "°C": [200, 300, 400], "forward": {"rev-vdW-DF2_zero_point_change_to_the_top_eV": -0.1, "rev-vdW-DF2_prefactor_over_the_top_at_300_°C_per_s": "1.3e+10", "log10_rate_constant_per_s": {"rev-vdW-DF2": [-0.1, 1.7, 2.9], "r²SCAN+rVV10": [0.9, 2.4, 3.5], "optB88-vdW": [-1.8, 0.2, 1.7], "RPBE": [-6.0, -3.3, -1.3], "range": [6.9, 5.7, 4.8], "range_without_RPBE": [2.7, 2.2, 1.8]}}, "backward": {"rev-vdW-DF2_zero_point_change_to_the_top_eV": -0.05, "rev-vdW-DF2_prefactor_over_the_top_at_300_°C_per_s": "1.2e+13", "log10_rate_constant_per_s": {"rev-vdW-DF2": [5.2, 6.6, 7.6], "r²SCAN+rVV10": [4.7, 6.2, 7.3], "optB88-vdW": [4.6, 6.1, 7.2], "RPBE": [5.8, 7.1, 8.1], "range": [1.2, 1.0, 0.9], "range_without_RPBE": [0.6, 0.5, 0.4]}}, "from_the_gas": {"about": "Of an ideal gas that is trapped at every collision, and then either leaves or takes this step, on 15 sites a nm². It assumes a free way to where the path begins, which may be a ready hole in the layer, so the real chance may be orders of magnitude lower.", "collisions_per_site_and_s_at_10_Pa": [20000.0, 18000.0, 17000.0], "log10_chance_per_collision_if_the_way_in_is_free": {"rev-vdW-DF2": [-11.2, -9.6, -8.4], "r²SCAN+rVV10": [-10.0, -8.6, -7.6], "optB88-vdW": [-12.4, -10.6, -9.2], "RPBE": [-19.6, -16.5, -14.3], "range": [9.6, 7.9, 6.7], "range_without_RPBE": [2.4, 2.0, 1.6]}}}, "in_rev-vdW-DF2": {"apart": {"CH4*": "it lies clear of the slab", "CH3*": "C to 1 Ir", "H*": "H to 1 Ir"}, "along_the_path": {"before": {"eV_against_the_top_on_the_structures_mesh": -0.99, "parting_C1–H5_Å": 1.1, "bonded": "it lies clear of the slab"}, "top": {"eV_against_the_top_on_the_structures_mesh": 0.0, "parting_C1–H5_Å": 1.52, "bonded": "C to 1 Ir; H to 1 Ir"}, "after": {"eV_against_the_top_on_the_structures_mesh": -0.63, "parting_C1–H5_Å": 2.91, "bonded": "C to 1 Ir; H to 1 Ir"}}, "at_the_top": {"bonds_to_the_slab_Å": {"C1–Ir(s)": [2.26], "H5–Ir(s)": [1.68]}, "own_bonds_Å": {"C1–H2": 1.09, "C1–H3": 1.09, "C1–H4": 1.1}, "bader_charge_e": 0.01, "bader_charges_e": {"C1": -0.17, "H2": 0.04, "H3": 0.04, "H4": 0.01, "H5": 0.08}, "work_function_eV": {"the_layer_alone": 4.19, "with_it": 4.0}, "wavenumbers_cm-1": "882i 157 176 184 395 435 819 849 1178 1387 1398 1767 2923 3022 3090", "to_the_nearest_spectators_Å": ["H5–C(l) 2.58", "H5–C(l) 3.06", "C1–C(l) 3.24"], "structure_Å": "C1 0.00 0.00 2.18; H2 0.87 0.61 2.44; H3 -0.95 0.51 2.36; H4 0.02 -0.92 2.80; H5 0.27 -1.11 1.18; Ir(s) 0.01 -0.03 -0.07; C(l) 2.80 -1.63 1.10; C(l) 1.30 -4.00 1.18; C(l) 0.05 3.06 1.12"}}, "run_times": ["a search for a fragment's layers with the learned potential PET-MAD (136 atoms): 1,180 s on 16 vCPUs (AMD EPYC).", "anneals by molecular dynamics, and relaxations with a learned potential, and not DFT (112 atoms): 98 s on one shared H100.", "relaxations with a learned potential, and not DFT (112 atoms): 1 s on one shared H100.", "rev-vdW-DF2 relaxation of a slab in our DFT code, 4 runs (112 atoms): 75 to 135 s each on 16 vCPUs (AMD EPYC).", "rev-vdW-DF2 single point on a slab in our DFT code, with a search for lower electronic states, 4 runs (112 to 117 atoms): 167 to 1,770 s each on 16 vCPUs (AMD EPYC, Intel Xeon).", "a search for a fragment's poses with the learned potential PET-MAD (101 atoms): 83 s on 16 vCPUs (AMD EPYC).", "a search for a step's saddles with the learned potential PET-MAD, 2 runs (101 to 117 atoms): 995 to 2,083 s each on 16 vCPUs (AMD EPYC).", "a search for a fragment's poses among spectators with the learned potential PET-MAD (117 atoms): 487 s on 16 vCPUs (Intel Xeon).", "rev-vdW-DF2 search for a saddle and its ends in our DFT code, with the learned potential PET-MAD choosing the steps (117 atoms): 1,581 s on 16 vCPUs (AMD EPYC).", "r²SCAN+rVV10 single point on a slab in our DFT code, with a search for lower electronic states, 2 runs (112 to 117 atoms): 306 to 549 s each on 16 vCPUs (AMD EPYC, Intel Xeon).", "optB88-vdW single point on a slab in our DFT code, with a search for lower electronic states, 2 runs (112 to 117 atoms): 115 to 208 s each on 16 vCPUs (Intel Xeon).", "RPBE single point on a slab in our DFT code, with a search for lower electronic states, 2 runs (112 to 117 atoms): 79 to 225 s each on 16 vCPUs (AMD EPYC, Intel Xeon).", "rev-vdW-DF2 force constants of an adsorbate by finite differences in our DFT code (117 atoms): 664 s on 16 vCPUs (AMD EPYC)."]}